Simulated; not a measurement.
{"formula": "NbVNi", "space_group": "Imma", "property": "relaxed structure and formation energy", "method": {"name": "r²SCAN", "program": "dft", "known_error": "On magnetic metals in our tests, it missed measured formation enthalpies by 0.08 eV per atom and volumes by 2% on average. Its competing phases and elements may have used any of our builds. Put on one zero, their energies agreed within 0.13 meV per atom in nine of ten, but about one magnetic run in fifty ended in another state."}, "notes": ["A learned potential took the relaxation's first steps, and DFT finished it. No distortion of lower symmetry was looked for, except any that an order of spins or orbitals brings, so the crystal may be unstable against one.", "The hull is built from a list of measured and predicted phases of these elements, in the same method. Most of those were relaxed by a learned potential and then loosely by DFT, which in a few left the potential's cell as it was.", "In our tests the cohesive energies of 22 transition metals missed by 0.4 eV per atom on average, and a compound carries its elements' errors in proportion.", "The states at the Fermi level are averaged over about 0.1 eV.", "The formation energy is relative to bcc Nb, bcc V and ferromagnetic fcc Ni."], "caution": "Some of these results are doubtful; see the notes after them.", "structure": {"cell": {"a": 4.794, "b": 4.988, "c": 6.972}, "sites": [["Nb", "4e", 0, 0.25, 0.623], ["V", "4c", 0.25, 0.25, 0.25], ["Ni", "4a", 0, 0, 0]], "relaxed_in": "r²SCAN", "before_relaxation": {"source": "a calculated one from the Alexandria database", "space_group": "Imma", "cell": {"a": 4.848, "b": 4.996, "c": 7.013}, "sites": [["Nb", "4e", 0, 0.25, 0.6227], ["V", "4c", 0.25, 0.25, 0.25], ["Ni", "4a", 0, 0, 0]]}}, "values": {"formation_energy_eV_per_atom": -0.144, "energy_above_hull_meV_per_atom": 44, "cohesive_energy_eV_per_atom": 5.4, "band_gap_eV": 0.0, "states_at_fermi_level_per_eV_per_atom": 1.1, "unenhanced_sommerfeld_coefficient_mJ_per_K2_per_mol_of_atoms": 2.6, "density_g_per_cm3": 8.07, "volume_Å3_per_atom": 13.9, "magnetic_order": "ferromagnetic", "kind_of_order_is_decided_in_this_method": true, "net_moment_μB_per_formula_unit": 0.8, "dimensions_of_bonding": 3, "is_polar": false, "nearest_neighbours_Å": {"V–V": 2.4, "V–Ni": 2.46, "Nb–Ni": 2.84}, "neighbours": {"Nb": "6 Ni (4 at 2.84 and 2 at 2.91 Å), 6 V (2 at 2.86 and 4 at 2.91 Å) and 4 Nb (2 at 2.98 and 2 at 3.03 Å)", "V": "2 V at 2.40 Å, 4 Ni at 2.46 Å and 6 Nb (2 at 2.86 and 4 at 2.91 Å) [icosahedron]", "Ni": "4 V at 2.46 Å, 2 Ni at 2.49 Å and 6 Nb (4 at 2.84 and 2 at 2.91 Å) [icosahedron]"}, "lowest_mixture_of_other_formulas": [{"formula": "Nb4V5Ni3", "space_group": "P-6m2", "share_of_atoms": 0.8, "formation_energy_eV_per_atom": -0.167, "structure_is_from": "our own calculations"}, {"formula": "NbNi3", "space_group": "Pmmn", "share_of_atoms": 0.142, "formation_energy_eV_per_atom": -0.281, "structure_is_from": "the Materials Project"}, {"formula": "Nb7Ni6", "space_group": "R-3m", "share_of_atoms": 0.058, "formation_energy_eV_per_atom": -0.21, "structure_is_from": "the Materials Project"}], "energy_above_that_mixture_meV_per_atom": 41}, "notes_on_the_results": {"notes": ["The crystal lies 44 meV per atom above another structure of this formula, one from our own calculations in space group Ama2. That structure has a formation energy of −0.189 eV per atom and 13.8 Å³ per atom, and is listed with 12 atoms in its primitive cell. On its own mesh of k-points, that structure's gap is zero in r²SCAN.", "DFT often gives a metal weak moments that the real one lacks, so this one's may not be real."]}, "run_times": {"relaxation_and_ground_state": ["The learned potential PET-OMat, first guess at the structure, which DFT may not use (6 atoms): 7 s on 4 vCPUs (AMD EPYC).", "r²SCAN single point, 8 runs: from 8 s (6 atoms, 5×5×5 k-mesh, spin-polarised) to 73 s (12 atoms, 256 k-points, spin-polarised, light settings) on 4 vCPUs, summing to 3.3 min.", "r²SCAN single point, 2 runs (spin-polarised): 9 s (6 atoms, 1,152 k-points) and 27 s (12 atoms, 576 k-points) on 16 vCPUs (AMD EPYC).", "r²SCAN relaxation, 2 runs (spin-polarised): 25 s (6 atoms, 8×8×8 k-mesh, 6 steps) and 1.9 min (12 atoms, 576 k-points, 5 steps) on 16 vCPUs (Intel Xeon).", "r²SCAN relaxation (6 atoms, 8×8×8 k-mesh, 5 steps): 19 s on 4 vCPUs (Intel Xeon).", "r²SCAN single point, 3 runs (spin-polarised, light settings): from 68 s (6 atoms, 8×8×8 k-mesh) to 2.3 min (12 atoms, 256 k-points) on 16 vCPUs, summing to 4.7 min.", "r²SCAN single point, 2 runs (12 atoms, 256 k-points, spin-polarised, light settings): 2.1 to 2.5 min each on 4 vCPUs.", "r²SCAN single point with band energies (6 atoms, 1,152 k-points, bands at 433 k-points, spin-polarised): 22 s on 16 vCPUs (Intel Xeon).", "Together these used 2.7 vCPU-hours."]}}